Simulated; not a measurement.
{"step": "CH2OH* → HCHO* + H*", "face": "Cu(111)", "about": "Part of a network of reactions for the thermal atomic layer deposition of Cu on itself. The slab was cut from the crystal at rev-vdW-DF2's lattice (a = 3.608 Å), and is 6.2 Å thick, with its lowest 50% of atoms held. In rev-vdW-DF2's tests of this slab with Cl, CO and an adatom, a finer k-mesh than the energies' moved an energy of adsorption by up to 0.02 eV (1.4%), a wider cell (where the site was the same) by 0.03 eV (2.2%), and more held layers by 0.04 eV (3.0%), where the percentages are of those energies' mean size.", "method": "Plane-wave PAW DFT in our DFT code. rev-vdW-DF2 made the structures and vibrations, from starts that learned potentials proposed, and r²SCAN+rVV10, optB88-vdW and RPBE are single points on those structures. optB88-vdW is close kin to rev-vdW-DF2, so their agreement shows little, and RPBE has no dispersion, so it binds large fragments too weakly. A star marks what is adsorbed. Each fragment is alone in its cell on a clean face, where a film that grows is crowded and rough. Energies are electronic, with no zero-point energy unless they say so. The slab is Cu64, with its lowest 32 atoms held, in a cell of 0.90 nm² by 22.5 Å, with a dipole correction. Its k-mesh is 2×2 shifted for structures and 4×4 shifted for energies, which are extrapolated from a Gaussian smearing of 0.2 eV. Each energy had a search for lower electronic states. rev-vdW-DF2's also tested for a magnet, and the other methods have spin only where it found one. Wavenumbers are with the slab held still, so by the reduced mass the stretch of a bond to one of its atoms is too low, by up to about half where that atom is much the lighter. Reactants and products are each at their lowest found, and apart, from runs that aren't among those timed here. Atoms count as bonded within 1.22 times the sum of their covalent radii plus 0.1 Å, and hollows of different stacking aren't told apart.", "search": "The learned potential PET-MAD began 18 scans and 40 guesses with the bonds half made, and refined the lowest, which it also tried at 24 other places. Another learned potential climbed from 32 copies of the lowest tops. DFT tried 3 of the lowest paths, and a lower one may exist. Moves between sites and conformers are taken to be faster than the step. One calculator jumped between all these structures, which is the likely cause of any warning on its trajectory's energy.", "known_errors": ["Against 15 barriers of small molecules on Ru, Rh, Ir and NiAl, derived from measurements (three are those of functionals that match molecular beams, one of them RPBE), the mean absolute error was 0.41 eV (46% of the mean size) in rev-vdW-DF2, 0.50 (55%) in r²SCAN+rVV10, 0.35 (39%) in optB88-vdW and 0.16 (18%) in RPBE. On average rev-vdW-DF2 put the 7 from the gas 0.56 eV (77%) too low, the 5 splittings on the surface 0.29 eV (31%) too low and the 3 recombinations 0.28 eV (22%) too high. In rev-vdW-DF2, 29 differences between them of over 0.2 eV (0.87 on average) were 58% off, and 86% had the right sign. So rev-vdW-DF2 missed our pass mark (0.2 eV and 25%, with differences under 50% off and 85% right in sign). RPBE met it. Trends between faces are barely tested. No measured case had a halogen, a precursor or a large ligand, or was on Mo or a silicide.", "A random 162 steps were searched again on PET-MAD alone, about three times as hard and from another seed. In rev-vdW-DF2 its top was over 0.1 eV lower (about 14% of a typical barrier) in 24, and that much higher in 11. Only 10 of the lower ones were converged saddles that lead to the products, and those were at most 0.5 eV lower.", "As a test of the program alone, VASP made r²SCAN+rVV10 single points on the same structures for 1099 steps of smaller fragments without spin. Its barriers differed from our DFT code's by a mean 0.004 eV (0.6% of their mean size), and by at most 0.03."], "outcome": "The top is a saddle that was converged on DFT's forces, with a negative curvature along its mode. DFT relaxations from its two sides gave the structures before and after it. Those could stop at 0.05 eV/Å, so either may be a shelf and no true minimum.", "top_above_the_reactants_eV": {"rev-vdW-DF2": 0.97, "r²SCAN+rVV10": 1.1, "optB88-vdW": 0.99, "RPBE": 0.98, "range": "0.13 eV, 13% of their mean size (0.13 eV without RPBE)"}, "reaction_energy_eV": {"rev-vdW-DF2": -0.02, "r²SCAN+rVV10": -0.11, "optB88-vdW": -0.03, "RPBE": 0.07, "range": "0.18 eV, of values near zero (0.09 eV without RPBE)", "signs": "differ, but only by RPBE's"}, "rates": {"about": "By transition-state theory, at kT/h over the highest in free energy of the top and the two sides, with no tunnelling, diffusion or count of equivalent paths. Where two fragments meet, a constant is per site, and is to be multiplied by both coverages. The adsorbate's atoms vibrate harmonically on a rigid slab, with imaginary modes and those under 50 cm⁻¹ raised to that, which understates the entropy of what is loosely bound.", "°C": [200, 300, 400], "forward": {"rev-vdW-DF2_zero_point_change_to_the_top_eV": -0.22, "rev-vdW-DF2_prefactor_over_the_top_at_300_°C_per_s": "1.1e+13", "log10_rate_constant_per_s": {"rev-vdW-DF2": [4.9, 6.4, 7.4], "r²SCAN+rVV10": [3.5, 5.3, 6.5], "optB88-vdW": [4.7, 6.3, 7.3], "RPBE": [4.8, 6.3, 7.4], "range": [1.4, 1.1, 0.9], "range_without_RPBE": [1.4, 1.1, 0.9]}}, "backward": {"rev-vdW-DF2_zero_point_change_to_the_top_eV": -0.08, "rev-vdW-DF2_prefactor_over_the_top_at_300_°C_per_s": "2.6e+13", "log10_rate_constant_per_s": {"rev-vdW-DF2": [3.7, 5.4, 6.7], "r²SCAN+rVV10": [1.3, 3.5, 5.0], "optB88-vdW": [3.4, 5.2, 6.5], "RPBE": [4.5, 6.1, 7.3], "range": [3.2, 2.6, 2.3], "range_without_RPBE": [2.4, 1.9, 1.7]}}}, "in_rev-vdW-DF2": {"apart": {"CH2OH*": "C to 2 Cu; O to 1 Cu", "HCHO*": "C to 1 Cu; O to 2 Cu", "H*": "H to 3 Cu"}, "along_the_path": {"before": {"eV_against_the_top_on_the_structures_mesh": -0.95, "parting_O4–H5_Å": 0.98, "bonded": "C to 1 Cu"}, "top": {"eV_against_the_top_on_the_structures_mesh": 0.0, "parting_O4–H5_Å": 1.44, "bonded": "C to 1 Cu; O to 1 Cu; H to 1 Cu"}, "after": {"eV_against_the_top_on_the_structures_mesh": -0.89, "parting_O4–H5_Å": 4.06, "bonded": "O to 1 Cu; H to 3 Cu"}}, "at_the_top": {"bonds_to_the_slab_Å": {"C1–Cu(s)": [2.15], "O4–Cu(s)": [2.17], "H5–Cu(s)": [1.84]}, "own_bonds_Å": {"C1–H2": 1.1, "C1–H3": 1.1, "C1–O4": 1.33}, "bader_charge_e": -0.34, "bader_charges_e": {"C1": 0.48, "H2": 0.05, "H3": 0.04, "O4": -0.99, "H5": 0.07}, "work_function_eV": {"clean": 5.02, "with_it": 4.92}, "d_band_centre_of_the_bonded_atoms_when_clean_eV": -2.44, "largest_move_of_a_slab_atom_Å": 0.12, "wavenumbers_cm-1": "1304i 73 105 153 205 332 483 683 854 898 1144 1162 1418 2903 2990", "structure_Å": "C1 0.00 0.00 2.10; H2 -0.79 0.70 2.42; H3 1.01 0.22 2.48; O4 -0.38 -1.28 2.11; H5 0.36 -2.09 1.18; Cu(s) 0.27 0.76 0.11; Cu(s) -1.05 -1.46 0.05; Cu(s) 1.61 -1.50 -0.04"}}, "run_times": ["a search for a fragment's poses with the learned potential PET-MAD (69 atoms): 144 s on 16 vCPUs (AMD EPYC).", "a search for a step's saddles with the learned potential PET-MAD (69 atoms): 631 s on 16 vCPUs (Intel Xeon).", "rev-vdW-DF2 search for a saddle and its ends in our DFT code, with the learned potential PET-MAD choosing the steps, 2 runs (69 atoms): 312 to 839 s each on 16 vCPUs (AMD EPYC, Intel Xeon).", "rev-vdW-DF2 relaxation of a slab in our DFT code (64 atoms): 33 s on 16 vCPUs (AMD EPYC).", "rev-vdW-DF2 single point on a slab in our DFT code, with a search for lower electronic states, 3 runs (64 to 69 atoms): 61 to 339 s each on 16 vCPUs (AMD EPYC, Intel Xeon).", "r²SCAN+rVV10 single point on a slab in our DFT code, with a search for lower electronic states, 2 runs (64 to 69 atoms): 156 to 692 s each on 16 vCPUs (AMD EPYC, Intel Xeon).", "optB88-vdW single point on a slab in our DFT code, with a search for lower electronic states, 2 runs (64 to 69 atoms): 51 to 135 s each on 16 vCPUs (AMD EPYC, Intel Xeon).", "RPBE single point on a slab in our DFT code, with a search for lower electronic states, 2 runs (64 to 69 atoms): 42 to 70 s each on 16 vCPUs (AMD EPYC).", "searches for saddles and their ends with a learned potential, and not DFT (69 atoms): 28 s on one shared H100.", "rev-vdW-DF2 force constants of an adsorbate by finite differences in our DFT code (69 atoms): 517 s on 16 vCPUs (AMD EPYC)."]}